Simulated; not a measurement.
{"formula": "Mg2SiO4", "space_group": "Cmc2_1", "property": "quasiparticle band gap", "method": {"name": "G₀W₀ from r²SCAN, without phonons or spin–orbit coupling", "program": "dft", "known_error": "In our tests on 11 crystals to which it gave over 7 eV, G₀W₀ from r²SCAN missed the measured band gap by 0.45 eV on average and by up to 0.9, and was too wide in all five oxides and too narrow in three of four fluorides."}, "notes": ["Excitons absorb light below this gap: by some tens of meV in a covalent semiconductor, by up to several tenths of an eV in an oxide, and by 1 to 4 eV where molecular ions or separate groups, such as NO₂⁻ or VO₄³⁻, hold them.", "The DFT code gives the quasiparticle levels, and our own scripts extrapolate them in plane waves and k-points and interpolate them onto a denser mesh of k-points.", "Coordinates of k are in the reciprocal axes of the conventional cell."], "caution": "Some of these results are doubtful; see the notes after them.", "values": {"band_gap_eV": 8.33, "gap_type": "direct, or nearly so", "valence_top_at": "Γ", "conduction_bottom_at": "Γ", "least_direct_gap_eV": 8.33, "numerical_error_eV": 0.09, "quasiparticle_weight_at_valence_top": 0.82, "quasiparticle_weight_at_conduction_bottom": 0.86, "gap_between_the_same_states_in_r²SCAN_eV": 5.75, "gap_between_the_same_states_with_bare_exchange_eV": 15.9}, "measured": ["Measured on Mg2SiO4 (forsterite, Pnma): band gap 8.4 eV (single crystal).", "Measured on Mg2SiO4 (forsterite, Pnma): band gap 8.7 eV (300 K, normal-incidence specular reflectance).", "Measured on Mg2SiO4 (forsterite, Pnma): band gap 7.8 eV."], "structure": {"cell": {"a": 2.765, "b": 9.376, "c": 9.366}, "sites": [["Mg", "4a", 0, 0.1091, 0], ["Mg", "4a", 0, 0.3613, 0.169], ["Si", "4a", 0, 0.373, 0.8143], ["O", "4a", 0, 0.0061, 0.253], ["O", "4a", 0, 0.2477, 0.361], ["O", "4a", 0, 0.2946, 0.642], ["O", "4a", 0, 0.4548, 0.9776]], "relaxed_in": "r²SCAN", "starting_structure": "a calculated one from the Materials Project"}, "ground_state": {"method": "r²SCAN", "program": "dft", "energy_above_hull_meV_per_atom": 208, "band_gap_eV": 5.75, "magnetic_order": "none"}, "notes_on_the_results": {"notes": ["Those differ slightly, which adds to the error of any difference between the runs, and can by itself fail a check.", "Other k-points, in another valley or along a flat band, lie so near an edge in energy that whether the gap is direct is too close to tell. Taken at face value, the valence band is 0.01 eV lower at a point near k = (0, 0.4, 0) than at Γ.", "On 48 k-points, with the screening and the empty bands cut off at 100 eV, G₀W₀'s gap is an unconverged 7.75 eV. Extrapolating the mesh, from 24 and 48 points, changes that by −0.01 eV. Extrapolating the basis, by runs with harder PAW files and cutoffs of up to 260 eV on a coarser mesh, and by a remainder that is fitted to higher cutoffs in small cells, changes it by +0.59 eV. The numerical error is about ±0.09 eV, mostly from the basis.", "Leaving out phonons usually makes so wide a gap wider than the real one, but G₀W₀ itself can fall short here, and the two errors then partly cancel: against measured gaps with the phonons' narrowing removed, G₀W₀ from r²SCAN was 0.3 eV too narrow in MgO and 0.9 in LiF.", "The remaining notes are on the crystal's structure and ground state.", "The crystal lies 208 meV per atom above another structure of this formula, a measured one (COD 9014297) in space group Pnma."]}, "run_times": {"this_property": ["G₀W₀@r²SCAN quasiparticle energies with their ground state, 3 runs (14 atoms, 324 bands, 100 eV screening cutoff): from 9 s (6 k-points) to 58 s (48 k-points) on 4 vCPUs (AMD EPYC), summing to 95 s.", "G₀W₀@r²SCAN quasiparticle energies with their ground state, 3 runs (14 atoms, 6 k-points): from 55 s (345 bands, 105 eV screening cutoff) to 9.8 min (1,203 bands, 260 eV screening cutoff) on 4 vCPUs (AMD EPYC), summing to 13 min.", "r²SCAN single point with band energies (14 atoms, 80 k-points, bands at 16 k-points): 9 s on 4 vCPUs (AMD EPYC).", "Together these used 61 vCPU-minutes."]}}